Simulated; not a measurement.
{"formula": "Ba2BiInSe5", "space_group": "Cmc2_1", "property": "a U for most anions' p and metals' d shells, and the gap", "method": {"name": "ACBN0, starting from the crystal as relaxed in r²SCAN+rVV10", "program": "Octopus 16.4; Quantum ESPRESSO 7.5", "run_in": "PBEsol+U by ACBN0", "as_run": ["Octopus calculated a U, less its J, for each shell below, from its own orbitals and occupations by ACBN0, self-consistently in PBEsol, without spin or spin–orbit coupling and with no atom moved."], "by_quantity": ["band gap: PBEsol with ACBN0's U's"], "in_general": "ACBN0 gives most anions' p shells and most metals' filled or filling d shells a U, from their Hartree–Fock energy, self-consistently in PBEsol without spin–orbit coupling. Its orbitals aren't orthogonalised, which can change gaps by 1 eV. A magnet starts from its ground state's order, and its orbitals' states aren't searched. On 67 crystals, four magnetic, our tests missed measured gaps by 0.5 eV on average, and by up to 2.4. Octopus calculates the U's and the bands, and Quantum ESPRESSO checks the gap with the same U's. Our own scripts read the gaps from them."}, "notes": ["Octopus calculated a U, less its J, for each shell below, from its own orbitals and occupations by ACBN0, self-consistently in PBEsol, without spin or spin–orbit coupling and with no atom moved.", "The band edges were sought on the k-mesh, and at the ground state's own edges and nearest valleys."], "values": {"band_gap_by_ACBN0_in_eV": 1.68, "mean_U_of_the_most_electronegative_anion's_p_shell_by_ACBN0_in_eV": 4.0}, "structure": {"cell": {"a": 4.325, "b": 19.093, "c": 13.23}, "sites": [["Ba", "4a", 0, 0.1134, 0], ["Ba", "4a", 0, 0.129, 0.3735], ["Bi", "4a", 0, 0.2163, 0.6632], ["In", "4a", 0, 0.442, 0.2438], ["Se", "4a", 0, 0.045, 0.6322], ["Se", "4a", 0, 0.2847, 0.0177], ["Se", "4a", 0, 0.3125, 0.32], ["Se", "4a", 0, 0.3585, 0.6843], ["Se", "4a", 0, 0.4957, 0.914]], "relaxed_in": "r²SCAN+rVV10", "starting_structure": "a measured one from the Crystallography Open Database"}, "notes_on_the_results": {"notes": ["Hubbard U: Bi 5d 15.60, In 4d 16.01, Se1 4p 4.45, Se2 4p 3.71, Se3 4p 4.09, Se4 4p 3.79 and Se5 4p 4.02 eV. No other shell gets one. A state counts towards a U by its share on that shell, so the U is smaller, often by half, where the shell's band mixes with another.", "Band gap: those U's give 1.68 eV (Quantum ESPRESSO, which checks it, gives 1.69 eV). It is indirect, and the least direct one is 1.93 eV. In plain PBEsol, on the same structure, the gap is 1.02 eV."]}, "run_times": {"this_calculation": ["Octopus, PBEsol ACBN0 self-consistent DFT+U ground state with a second run without U (18 atoms, 16 k-points, 26×58×78 real-space grid): 53 min on 32 vCPUs (Intel Xeon)."]}}